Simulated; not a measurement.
{"formula": "Ca2GeP2", "space_group": "Cmc2_1", "property": "second-order optical susceptibility", "method": {"name": "r²SCAN perturbation theory to third order, for the electrons at low frequency with the ions held", "program": "The DFT code, with our own scripts for the figures over directions", "known_error": "In our tests on CdTe, ZnGeP₂, GaAs and ZnO, whose gaps in r²SCAN are under 1.5 eV, the largest entries were 1.2, 1.2, 1.35 and 3.2 times those measured with infrared light (ZnO's by Zu et al., arXiv:2304.14532), and a smaller entry was far rougher."}, "notes": ["The response has local fields but no excitons, and keeps r²SCAN's own gap, which is about 0.6 eV on its k-mesh, though a mesh can miss the band edges.", "d is half of χ⁽²⁾, in Voigt's notation with x, y and z along a, b and c. Symmetry, and Kleinman's at low frequency, gives the entries that aren't listed, and all change sign in the inverted crystal.", "A powder's d is Kurtz and Perry's root mean square over orientations, which ignores phase matching. The largest d is a size, without its sign."], "caution": "The crystal's structure or ground state is in some doubt; see the notes after the results.", "values": {"powder_d_pm_per_V": 50.4, "largest_d_with_pump_and_harmonic_polarised_alike_pm_per_V": 96.4, "light_polarised_for_that_d": "along c", "d_pm_per_V": {"d33": 96.4, "d31": 21.0, "d32": 18.8}, "refractive_indices_for_light_polarised": {"along a": 3.503, "along b": 3.269, "along c": 3.237}, "miller_ratio_pm_per_V": 0.048}, "structure": {"cell": {"a": 3.809, "b": 19.024, "c": 6.204}, "sites": [["Ca", "4a", 0, 0.0357, 0], ["Ca", "4a", 0, 0.1952, 0.2978], ["Ge", "4a", 0, 0.3883, 0.1929], ["P", "4a", 0, 0.1872, 0.7817], ["P", "4a", 0, 0.4192, 0.8246]], "relaxed_in": "r²SCAN", "starting_structure": "a calculated one from the Alexandria database"}, "ground_state": {"method": "r²SCAN", "program": "dft", "energy_above_hull_meV_per_atom": 89, "magnetic_order": "none"}, "notes_on_the_results": {"notes": ["Miller's ratio is the powder's d over the cube of the mean linear susceptibility. The run bounds its own numerical error at 0.12 pm/V in an entry of d.", "The remaining notes are on the crystal's structure and ground state.", "In a separate calculation of its elastic constants at 0 K, a strain lowered the structure's energy, so it came out mechanically unstable. These values are for it undistorted.", "Another structure of this formula, one built by analogy with a form of Ba₂GeP₂, in space group P2_1/c, lies 30 meV per atom below the crystal.", "In r²SCAN, a gap as narrow as this crystal's is often half the real one, or less."]}, "run_times": {"this_property": ["r²SCAN DFPT Raman tensors and χ⁽²⁾ with their ground state (10 atoms, 48 k-points, 384-point k-mesh for the density and further k-points of its own for the field's response): 31 min on 16 vCPUs (Intel Xeon)."]}}